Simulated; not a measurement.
{"formula": "Ni5PtZn2", "space_group": "Cmmm", "property": "electric field gradients and quadrupole couplings", "method": {"name": "r²SCAN", "program": "our DFT code", "known_error": "These runs use our DFT code's usual PAW data, as the ground state did."}, "notes": ["The gradients are for atoms at rest. Vzz is the tensor's principal value of largest size. A coupling is the size of eQVzz/h, for the isotope's tabulated quadrupole moment Q (Stone, IAEA, INDC(NDS)-0833, 2021). A site's number counts its element's sites in the structure's order.", "Spin–orbit coupling is left out, which can move the gradients at and beside Pt. In our tests it moved some heavy elements' by next to nothing, and Bi's in Bi₂Se₃ by over half.", "We haven't compared a gradient at Pt with measurement, so the known error doesn't cover it.", "The gradients are those of the magnetic state, whose order, uneven filling of the orbitals or slight distortion can give a site a gradient or an asymmetry that the structure's symmetry forbids. Where it makes a site's atoms differ, the largest is given. An NQR line leaves out the hyperfine field of that order, which would split it.", "The remaining notes are on the crystal's structure and ground state.", "r²SCAN can give a metal moments that are too large, or that the real one lacks, and can choose the wrong order."], "caution": "Some of these results are doubtful; see the notes after them.", "structure": {"cell": {"a": 7.201, "b": 7.318, "c": 3.565}, "sites": [["Ni", "2a", 0, 0, 0], ["Ni", "4e", 0.25, 0.25, 0], ["Ni", "4j", 0, 0.242, 0.5], ["Pt", "2b", 0.5, 0, 0], ["Zn", "4h", 0.2419, 0, 0.5]], "relaxed_in": "r²SCAN", "starting_structure": "a calculated one from the Alexandria database"}, "values": {"sites": {"Ni1": {"Vzz_1e21_V_per_m2": 0.84, "asymmetry": 0.65, "isotope": "61Ni", "quadrupole_coupling_size_MHz": 3.27, "highest_NQR_line_MHz": 1.75}, "Ni2": {"Vzz_1e21_V_per_m2": -1.4, "asymmetry": 0.03, "isotope": "61Ni", "quadrupole_coupling_size_MHz": 5.5, "highest_NQR_line_MHz": 2.75}, "Ni3": {"Vzz_1e21_V_per_m2": 0.77, "asymmetry": 0.81, "isotope": "61Ni", "quadrupole_coupling_size_MHz": 3.02, "highest_NQR_line_MHz": 1.67}, "Pt": {"Vzz_1e21_V_per_m2": -13.3, "asymmetry": 0.55, "Vzz_axis": "along b"}, "Zn": {"Vzz_1e21_V_per_m2": 1.14, "asymmetry": 0.25, "isotope": "67Zn", "quadrupole_coupling_size_MHz": 3.35, "highest_NQR_line_MHz": 0.993}}}, "ground_state": {"method": "r²SCAN", "program": "our DFT code", "energy_above_hull_meV_per_atom": 55, "magnetic_order": "ferromagnetic"}, "notes_on_the_results": {"notes": ["By Löwdin's projections in our DFT code, Pt's d orbitals hold 9.20 electrons, and dxy + dx²−y² − (dxz + dyz)/2 − dz² is +0.04, with z along the axis of Vzz. These counts move charge from anions to cations, so they compare only between sites with like neighbours, and to about 0.03 electron. A positive imbalance makes Vzz more positive, but uneven p orbitals, which aren't counted, often outweigh it.", "The gradient at Pt is what is left of large parts that cancel.", "The gradient at Ni1, Ni2 and Ni3 is less sure than the known error says. In our repeats of gradients over 0.3 × 10²¹ V/m² that passed our other checks, our DFT code's and VASP's sizes differed by over a quarter at 17 of 48 sites of Ni, against 4% of the sites of most other elements.", "At Ni1, Ni2, Ni3 and Zn, a coarser mesh of k-points may change the gradient by up to a quarter, or by 0.04 × 10²¹ V/m² where it is small.", "Where the asymmetry is near 1, Vzz's sign and axis say little."]}, "run_times": {"this_property": ["Our DFT code, r²SCAN single point with electric field gradients (8 atoms, 4,096 k-points, spin-polarised): 83 s on 16 vCPUs (Intel Xeon).", "Our DFT code, r²SCAN single point with electric field gradients on a coarser k-mesh as a check (8 atoms, 1,944 k-points, spin-polarised): 81 s on 16 vCPUs (Intel Xeon).", "Our DFT code, r²SCAN single point (8 atoms, 900 k-points, spin-polarised): 55 s on 16 vCPUs (AMD EPYC).", "Together these used 58 vCPU-minutes."]}}